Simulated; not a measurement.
{"formula": "NaY3SiS7", "space_group": "P6_3", "property": "refractive index and optical absorption", "method": {"name": "r²SCAN by independent particles, moved to HSE06's gap, without excitons, local fields, phonons or spin–orbit coupling", "program": "dft", "known_error": "In our tests on 54 crystals with direct gaps over 1.2 eV, it missed the refractive index measured below the gap by 3% on average, while Abbe numbers were about a quarter too high, and absorption near the edge was often only half the measured."}, "notes": ["The onsets share the error of HSE06's gap. In our tests on 150 semiconductors to which it gave 1 to 4 eV, HSE06 missed the measured gap by 0.3 eV on average, and was up to about 1 eV too narrow in ionic ones.", "Coordinates of k are in the reciprocal axes of the conventional cell.", "The remaining notes are on the crystal's structure and ground state.", "The gap in r²SCAN is typically 20 to 30% too narrow, by our tests."], "structure": {"cell": {"a": 9.945, "c": 5.742}, "sites": [["Na", "2a", 0, 0, 0], ["Y", "6c", 0.1315, 0.3623, 0.2849], ["Si", "2b", "1/3", "2/3", 0.8727], ["S", "2b", "1/3", "2/3", 0.5055], ["S", "6c", 0.0971, 0.2612, 0.7472], ["S", "6c", 0.1087, 0.5853, 0.0223]], "relaxed_in": "r²SCAN", "starting_structure": "a measured one from the Crystallography Open Database"}, "values": {"refractive_index_at_long_wavelengths": 2.47, "electronic_permittivity": 6.08, "refractive_index_at_589_nm": 2.59, "refractive_index_at_589_nm_by_polarisation": {"across c": 2.58, "along c": 2.61}, "birefringence_at_long_wavelengths": 0.021, "birefringence_at_589_nm": 0.022, "abbe_number": 16, "onset_of_direct_absorption_at_1_per_μm_eV": 3.61, "onset_above_band_gap_eV": 0.44, "onset_of_direct_absorption_at_10_per_μm_eV": 3.92, "direct_absorption_at_589_nm_per_μm": 0, "efficiency_of_an_ideal_solar_cell_0.5_μm_thick_by_direct_absorption_percent": 1.1}, "ground_state": {"method": "r²SCAN", "program": "dft", "energy_above_hull_meV_per_atom": 60, "magnetic_order": "none"}, "notes_on_the_results": {"notes": ["Every transition is moved up by 0.59 eV, which makes the least direct gap 3.34 eV, as in HSE06. The band gap in HSE06 is 3.17 eV, and without phonons nothing is absorbed between the two.", "The transition across r²SCAN's least direct gap, at a point near k = (0.29, 0.24, 0), is weak: its Kane energy 2|p|²/m is 0.02 eV, as a mean over polarisations. The first transition at that point whose mean Kane energy is 1 eV or more lies 1.25 eV higher.", "The polarisations' onsets lie close together: their spread, from where one reaches 1 per μm to where all do, is 0.07 eV.", "Up to 10 eV, the mean ε₂, smoothed, has a peak of 11 at 6.0 eV.", "Sunlight (AM1.5G) offers 1.2 mA/cm² above the band gap of 3.17 eV, of which a film 500 nm thick on a mirror, with no reflection at its front, absorbs 0.4 by direct transitions. With only the radiative loss of a perfect absorber with that gap, a film's efficiency would be 1.1%."]}, "run_times": {"this_property": ["HSE06 single point with band energies (24 atoms, 36 k-points, bands at 5 k-points): 75 s on 16 vCPUs (AMD EPYC).", "r²SCAN single point with independent-particle optics, 2 runs (24 atoms, 45 k-points): 34 s (1 k-point for the optics, 74 empty bands) and 14 min (124 empty bands) on 4 vCPUs (AMD EPYC).", "Together these used 78 vCPU-minutes."]}}